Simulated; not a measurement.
{"material": "amorphous SiO₂/largely crystalline HfO₂ with an oxide layer of Tc", "family": "dipole layers between amorphous silica and largely crystalline hafnia", "design": {"dopant": "Tc", "codopant": null, "share": 50}, "added_cations_1e14_per_cm2": {"Tc": 7.26}, "method": "Learned potentials made this structure. NEP89 quenched the two films, and PET-MAD relaxed them, and then, with every mass set to 25 u, melted the middle of the stack at 5000 K, held it at 3200 K for 4.5 ps, cooled it to 1400 K in 9 ps and then to 100 K, and relaxed it. r²SCAN at 500 eV (PAW, Γ point, dipole correction) then relaxed it for up to 12 steps, towards 0.12 eV/Å. Atoms tagged 0 stayed where the potentials put them, and those tagged 2 moved as one body. The undoped stacks' and crystalline oxides' values were calculated beforehand in the DFT code, with the same PAW files. A threshold shift is the vacuum step of a blank, which is the same stack with a layer of HfO₂, less this stack's. In trials with Tc alone, no chain of bonds joined the silica to the hafnia in 8 of 11 cells. The shift of such a cell is that of two separate faces with the oxide between them, and not of a bonded gate stack.", "check_against_measurements": "This method missed its check: for six elements, differences between mean shifts were 0.32 V off, where 0.25 was allowed and predicting no change gives 0.44. That supports a large change's direction, and not its size. The other quantities are unchecked. No measured shift was compared for Tc.", "limits": "There is no silicon channel, gate metal or fixed charge, and the layer was put at the interface by hand. The potentials have no explicit long-range electrostatics. PET-MAD's energies favour large dipoles more than r²SCAN's do, so it probably exaggerates differences between layers. The slab's free faces can set its gap. The melt's height is fixed by an assumed volume for each oxide, which the added thickness mostly repeats.", "note": "This is one small glass. Its step scatters from glass to glass by 0.6 to 1.2 V, depending on the layer, so only the mean of many is a prediction. A state's shares are as the DFT code divides it among the atoms, and another division would give other shares.", "zero_of_the_shifts": "The blank only adds HfO₂ to HfO₂, which should shift nothing, yet its vacuum step lies 0.26 ± 0.05 V from that of the stack with no layer, for an unknown cause. So the zero of these shifts is unsure by about that much, and those from the blank were mostly more negative than the measured ones.", "left_out_of_the_mean_because": "the gap was under 0.2 eV", "r2SCAN": {"vacuum_step_hafnia_less_silica_eV": 0.198, "slab_gap_eV": 0.035, "highest_filled_state_shares": {"O": 0.94, "Si": 0.0, "Hf": 0.06, "Tc": 0.0}, "lowest_empty_state_shares": {"O": 0.47, "Si": 0.02, "Hf": 0.0, "Tc": 0.52}, "threshold_shift_V": -1.474, "largest_force_left_eV_per_angstrom": 1.219, "dopants": {"Tc": {"effective_coordination_number": 3.88, "oxygen_bond_angstrom": 1.725, "share_of_its_oxygens_on_Si": 0.06, "share_of_its_oxygens_on_Hf": 0.36}}, "Si_O_Si_bridges": 47, "oxygens_on_one_Si": 2, "O_O_bonds": 0}, "structure_from_the_learned_potentials": {"cell_angstrom": [10.5, 10.5, 33.0], "elements": "O O O O O O Si O Si Si Si O O O O O Si Si Si O O O O O O Si Si Si O O O Si O O O O Si O O O O Si O O O O Si Si O O Si Si O O Si O O O O O Si Si Si Si O O O Si O O O Si O O Hf O O Hf Hf Hf O O O Hf O O O O Hf O O O Hf O O Hf O O O O Hf O Hf O O Hf O O O O O O Hf Hf Hf O Hf Hf O O O Hf Hf O Hf O O O Hf O Hf O O O O O O O O Hf Hf O O Hf O O O O O O Tc O O Tc O O O O Tc O O Tc O O Tc O O O O O O Tc Tc Tc O O O O O O", "tags": "010001100100101110101101100111011110100001101111011100001100000110101010222211121121122122122121222111221222211122111111122211121211212121222211111111111111111111111111111111111111", "positions_angstrom": [[2.609, 7.785, 8.52], [7.128, 4.999, 11.802], [5.663, 5.964, 8.737], [4.306, 8.141, 6.572], [8.296, 1.01, 6.409], [6.998, 7.651, 12.132], [9.303, 2.366, 11.241], [8.242, 5.737, 7.732], [5.286, 4.387, 8.671], [0.486, 6.455, 11.993], [10.488, 8.053, 6.686], [6.395, 3.799, 7.662], [3.208, 3.145, 12.084], [2.153, 3.563, 5.952], [5.453, 3.798, 10.154], [1.139, 9.613, 9.878], [2.545, 4.594, 11.706], [8.825, 5.439, 6.246], [1.254, 8.056, 9.37], [3.838, 4.085, 8.009], [4.673, 1.183, 10.463], [3.402, 5.971, 12.075], [0.274, 1.742, 6.242], [0.755, 9.972, 16.311], [5.737, 9.734, 12.922], [6.728, 1.001, 6.739], [0.624, 3.317, 6.486], [4.12, 9.581, 12.835], [7.895, 6.784, 9.96], [9.916, 0.884, 10.923], [6.477, 1.127, 8.367], [5.665, 0.275, 9.521], [1.068, 4.957, 12.33], [6.693, 9.927, 10.495], [5.696, 2.638, 12.397], [6.797, 8.0, 7.756], [1.056, 3.341, 9.535], [1.538, 8.068, 6.168], [9.853, 0.628, 8.436], [2.889, 5.972, 6.497], [6.051, 10.086, 6.315], [2.965, 7.472, 12.687], [1.479, 1.752, 9.564], [4.785, 4.361, 5.592], [3.682, 0.664, 12.803], [2.185, 4.336, 10.12], [4.288, 1.91, 11.918], [0.405, 0.526, 9.663], [9.567, 6.902, 5.948], [10.228, 3.45, 10.508], [6.914, 9.251, 11.952], [7.866, 6.424, 11.529], [9.976, 4.324, 5.916], [4.895, 9.647, 8.637], [7.15, 6.618, 8.549], [6.222, 2.207, 5.755], [9.383, 6.475, 12.102], [0.982, 6.967, 10.524], [7.487, 4.775, 5.483], [0.604, 3.731, 8.04], [3.409, 4.463, 6.475], [5.507, 8.925, 7.318], [6.265, 3.812, 6.041], [6.536, 3.562, 11.342], [3.503, 8.644, 11.599], [0.049, 7.833, 8.338], [9.58, 8.332, 17.883], [2.859, 7.511, 6.937], [1.347, 7.453, 12.953], [9.984, 9.557, 6.337], [9.286, 2.211, 12.898], [9.77, 0.587, 6.83], [8.856, 3.547, 25.503], [1.864, 8.798, 25.51], [7.107, 10.211, 25.988], [3.607, 1.152, 27.517], [0.089, 4.628, 23.791], [5.237, 3.119, 23.349], [1.874, 3.222, 23.446], [5.358, 2.298, 27.091], [10.31, 6.93, 20.307], [7.113, 2.201, 23.623], [3.612, 8.843, 27.468], [9.918, 8.746, 19.924], [6.912, 7.51, 23.503], [1.86, 6.076, 25.7], [7.11, 6.402, 27.512], [1.095, 9.438, 21.35], [7.108, 4.961, 25.987], [1.859, 3.548, 25.506], [8.763, 4.574, 21.811], [5.362, 3.545, 25.504], [3.608, 10.21, 25.992], [5.336, 7.22, 21.568], [8.858, 8.796, 25.506], [7.131, 5.857, 22.324], [0.11, 6.402, 27.515], [5.357, 0.824, 25.703], [7.109, 1.153, 27.513], [1.276, 8.996, 19.002], [0.096, 5.676, 21.814], [3.524, 4.726, 23.876], [8.858, 2.299, 27.088], [3.61, 3.593, 27.462], [3.782, 7.374, 23.632], [1.861, 7.547, 27.092], [1.859, 0.825, 25.702], [0.108, 1.153, 27.515], [3.611, 6.4, 27.513], [7.252, 4.697, 23.923], [3.787, 9.718, 19.213], [9.231, 6.914, 22.751], [0.109, 10.212, 25.991], [3.609, 4.961, 25.986], [8.667, 8.621, 23.453], [3.403, 9.138, 21.736], [8.875, 3.28, 23.395], [3.562, 5.929, 22.266], [7.794, 9.004, 19.526], [3.444, 3.748, 19.891], [7.43, 6.625, 20.341], [5.36, 7.548, 27.088], [1.859, 2.298, 27.09], [0.108, 8.844, 27.466], [5.221, 8.748, 23.224], [1.597, 6.943, 22.548], [8.405, 0.682, 17.476], [8.859, 0.822, 25.7], [2.054, 8.735, 23.339], [5.357, 8.796, 25.504], [7.025, 0.852, 22.029], [5.469, 7.836, 18.792], [5.36, 6.073, 25.698], [10.022, 0.527, 19.765], [7.106, 8.844, 27.463], [8.863, 1.808, 21.844], [7.109, 3.595, 27.464], [10.427, 5.324, 16.236], [0.106, 3.595, 27.462], [0.109, 4.963, 25.988], [8.86, 7.548, 27.091], [8.86, 6.075, 25.701], [0.153, 9.762, 23.759], [0.002, 0.656, 22.074], [7.166, 1.192, 19.859], [1.653, 3.42, 15.519], [7.031, 10.027, 23.74], [8.983, 3.0, 18.742], [0.164, 2.023, 23.588], [3.494, 2.197, 23.602], [2.679, 8.831, 20.089], [7.778, 2.645, 10.82], [5.402, 1.82, 21.829], [1.88, 3.125, 19.978], [1.458, 7.301, 16.559], [8.399, 4.921, 14.249], [0.635, 4.302, 19.773], [3.048, 7.153, 20.044], [0.149, 8.415, 16.466], [8.761, 0.385, 14.962], [3.622, 8.413, 13.912], [8.858, 4.481, 15.81], [1.528, 1.996, 21.403], [5.359, 4.762, 22.084], [6.423, 8.06, 20.123], [8.369, 9.805, 12.476], [9.093, 2.816, 15.833], [6.089, 9.494, 21.357], [2.734, 5.749, 14.8], [0.495, 10.452, 13.505], [9.717, 8.08, 15.09], [9.409, 0.435, 13.446], [1.815, 5.018, 16.019], [8.644, 1.375, 18.974], [3.642, 9.924, 23.946], [1.969, 4.549, 21.862], [7.64, 4.925, 16.879], [2.676, 4.977, 17.456], [8.973, 9.655, 21.732], [1.759, 2.095, 18.661]]}, "structure_after_r2SCAN": {"cell_angstrom": [10.5, 10.5, 33.0], "elements": "O O O O O O Si O Si Si Si O O O O O Si Si Si O O O O O O Si Si Si O O O Si O O O O Si O O O O Si O O O O Si Si O O Si Si O O Si O O O O O Si Si Si Si O O O Si O O O Si O O Hf O O Hf Hf Hf O O O Hf O O O O Hf O O O Hf O O Hf O O O O Hf O Hf O O Hf O O O O O O Hf Hf Hf O Hf Hf O O O Hf Hf O Hf O O O Hf O Hf O O O O O O O O Hf Hf O O Hf O O O O O O Tc O O Tc O O O O Tc O O Tc O O Tc O O O O O O Tc Tc Tc O O O O O O", "tags": "010001100100101110101101100111011110100001101111011100001100000110101010222211121121122122122121222111221222211122111111122211121211212121222211111111111111111111111111111111111111", "positions_angstrom": [[2.609, 7.785, 8.52], [7.08, 5.039, 11.863], [5.663, 5.964, 8.737], [4.306, 8.141, 6.572], [8.296, 1.01, 6.409], [7.154, 7.793, 12.139], [9.278, 2.349, 11.237], [8.242, 5.737, 7.732], [5.286, 4.387, 8.671], [0.471, 6.42, 11.966], [10.488, 8.053, 6.686], [6.395, 3.799, 7.662], [3.204, 3.141, 12.067], [2.153, 3.563, 5.952], [5.452, 3.814, 10.157], [1.125, 9.609, 9.882], [2.535, 4.583, 11.699], [8.825, 5.439, 6.246], [1.252, 8.058, 9.372], [3.838, 4.085, 8.009], [4.677, 1.173, 10.461], [3.374, 5.964, 12.105], [0.274, 1.742, 6.242], [1.026, 10.539, 16.597], [5.669, 9.724, 12.922], [6.728, 1.001, 6.739], [0.624, 3.317, 6.486], [4.067, 9.575, 12.824], [7.864, 6.752, 9.977], [9.873, 0.868, 10.913], [6.477, 1.127, 8.367], [5.69, 0.269, 9.537], [1.057, 4.932, 12.314], [6.744, 10.002, 10.552], [5.677, 2.643, 12.4], [6.797, 8.0, 7.756], [1.043, 3.326, 9.54], [1.538, 8.068, 6.168], [9.853, 0.628, 8.436], [2.889, 5.972, 6.497], [6.051, 10.086, 6.315], [2.914, 7.47, 12.687], [1.471, 1.739, 9.57], [4.785, 4.361, 5.592], [3.637, 0.66, 12.776], [2.176, 4.329, 10.112], [4.281, 1.901, 11.914], [0.382, 0.522, 9.682], [9.567, 6.902, 5.948], [10.214, 3.429, 10.496], [6.967, 9.39, 12.052], [7.85, 6.455, 11.562], [9.976, 4.324, 5.916], [4.895, 9.647, 8.637], [7.15, 6.618, 8.549], [6.222, 2.207, 5.755], [9.377, 6.393, 12.108], [0.971, 6.95, 10.506], [7.487, 4.775, 5.483], [0.604, 3.731, 8.04], [3.409, 4.463, 6.475], [5.507, 8.925, 7.318], [6.265, 3.812, 6.041], [6.518, 3.59, 11.366], [3.448, 8.634, 11.59], [0.049, 7.833, 8.338], [9.839, 8.753, 17.938], [2.859, 7.511, 6.937], [1.295, 7.441, 12.932], [9.984, 9.557, 6.337], [9.281, 2.297, 12.883], [9.77, 0.587, 6.83], [9.13, 3.625, 25.797], [2.137, 8.876, 25.804], [7.38, 10.289, 26.283], [3.88, 1.23, 27.812], [0.375, 4.732, 24.052], [5.521, 3.221, 23.642], [2.145, 3.366, 23.725], [5.632, 2.377, 27.385], [10.369, 7.131, 20.619], [7.394, 2.272, 23.924], [3.885, 8.921, 27.763], [10.171, 8.939, 20.16], [7.181, 7.6, 23.82], [2.133, 6.154, 25.995], [7.383, 6.48, 27.807], [1.327, 9.609, 21.534], [7.382, 5.039, 26.281], [2.132, 3.626, 25.8], [9.009, 4.678, 22.129], [5.635, 3.623, 25.798], [3.881, 10.289, 26.286], [5.566, 7.314, 21.898], [9.132, 8.874, 25.801], [7.387, 5.952, 22.644], [0.383, 6.48, 27.809], [5.63, 0.902, 25.997], [7.382, 1.231, 27.807], [1.523, 9.0, 19.216], [0.335, 5.809, 22.093], [3.785, 4.824, 24.164], [9.131, 2.377, 27.382], [3.883, 3.672, 27.757], [4.004, 7.473, 23.933], [2.134, 7.625, 27.387], [2.132, 0.904, 25.996], [0.381, 1.232, 27.81], [3.884, 6.478, 27.808], [7.484, 4.76, 24.213], [3.982, 9.88, 19.49], [9.461, 7.002, 23.074], [0.382, 10.29, 26.285], [3.882, 5.039, 26.281], [8.942, 8.732, 23.742], [3.608, 9.249, 22.016], [9.143, 3.374, 23.686], [3.834, 6.04, 22.539], [8.068, 8.999, 19.747], [3.482, 3.938, 19.908], [7.568, 6.628, 20.608], [5.633, 7.626, 27.383], [2.132, 2.376, 27.385], [0.381, 8.922, 27.76], [5.493, 8.815, 23.539], [1.825, 7.083, 22.791], [8.609, 0.906, 17.697], [9.132, 0.901, 25.995], [2.32, 8.834, 23.639], [5.63, 8.874, 25.798], [7.302, 0.939, 22.336], [5.657, 7.979, 19.147], [5.633, 6.151, 25.992], [10.22, 0.714, 19.983], [7.38, 8.922, 27.757], [9.124, 1.916, 22.137], [7.382, 3.673, 27.759], [10.016, 6.103, 15.984], [0.379, 3.673, 27.756], [0.382, 5.041, 26.282], [9.133, 7.626, 27.386], [9.133, 6.153, 25.995], [0.419, 9.859, 24.027], [0.264, 0.785, 22.338], [7.429, 1.239, 20.148], [0.905, 3.842, 15.914], [7.305, 10.11, 24.027], [9.077, 3.229, 19.064], [0.462, 2.131, 23.846], [3.757, 2.302, 23.856], [2.914, 8.943, 20.358], [7.76, 2.687, 10.823], [5.682, 1.92, 22.121], [1.93, 3.353, 20.172], [1.374, 7.838, 16.197], [7.512, 6.241, 14.558], [0.668, 4.557, 20.224], [3.301, 7.257, 20.354], [0.222, 9.083, 16.478], [8.908, 1.221, 15.241], [3.563, 8.412, 13.904], [8.247, 5.594, 15.943], [1.727, 2.152, 21.562], [5.611, 4.852, 22.369], [6.693, 8.14, 20.43], [8.263, 10.116, 12.775], [8.135, 3.915, 15.895], [6.37, 9.563, 21.644], [2.452, 5.792, 14.909], [0.557, 10.831, 13.681], [9.638, 9.221, 15.106], [9.436, 0.655, 13.768], [1.328, 5.463, 16.119], [8.848, 1.575, 19.212], [3.929, 10.015, 24.232], [2.269, 4.668, 22.112], [7.48, 6.195, 17.323], [2.065, 5.567, 17.61], [9.236, 9.776, 21.994], [1.566, 2.439, 18.808]]}, "run_times": ["melt and quench of 2 cells with the learned potential PET-MAD, 64 runs (180 atoms): 2,883 to 8,793 s each on 4 vCPUs (AMD EPYC, Intel Xeon).", "r²SCAN relaxation, 114 runs (180 atoms): 167 to 1,161 s each on 16 vCPUs (AMD EPYC, Intel Xeon).", "HSE06 single point, 4 runs (180 atoms): 916 to 1,909 s each on 16 vCPUs (AMD EPYC, Intel Xeon).", "r²SCAN relaxation (180 atoms): 895 s on 16 vCPUs (AMD EPYC)."]}